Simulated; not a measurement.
{"material": "amorphous SiO₂/largely crystalline HfO₂ with an oxide layer of 75% Ba and 25% Sr", "family": "dipole layers between amorphous silica and largely crystalline hafnia", "design": {"dopant": "Sr", "codopant": "Ba", "share": 75}, "added_cations_1e14_per_cm2": {"Ba": 5.44, "Sr": 1.81}, "method": "Learned potentials made this structure. NEP89 quenched the two films, and PET-MAD relaxed them, and then, with every mass set to 25 u, melted the middle of the stack at 5000 K, held it at 3200 K for 4.5 ps, cooled it to 1400 K in 9 ps and then to 100 K, and relaxed it. r²SCAN at 500 eV (PAW, Γ point, dipole correction) then relaxed it for up to 12 steps, towards 0.12 eV/Å. Atoms tagged 0 stayed where the potentials put them, and those tagged 2 moved as one body. The undoped stacks' and crystalline oxides' values were calculated beforehand in the DFT code, with the same PAW files. A threshold shift is the vacuum step of a blank, which is the same stack with a layer of HfO₂, less this stack's.", "check_against_measurements": "This method missed its check: for six elements, differences between mean shifts were 0.32 V off, where 0.25 was allowed and predicting no change gives 0.44. That supports a large change's direction, and not its size. The other quantities are unchecked. No measured shift was compared for Ba. Measured with Sr alone, in other stacks: the most negative of five caps of unknown dose (Kirsch et al., Applied Physics Letters, 2008), whose shifts were 0.25 to 0.6 V in size (Sivasubramani et al., VLSI Symposium 2007).", "limits": "There is no silicon channel, gate metal or fixed charge, and the layer was put at the interface by hand. The potentials have no explicit long-range electrostatics. PET-MAD's energies favour large dipoles more than r²SCAN's do, so it probably exaggerates differences between layers. The slab's free faces can set its gap. The melt's height is fixed by an assumed volume for each oxide, which the added thickness mostly repeats.", "note": "This is one small glass. Its step scatters from glass to glass by 0.6 to 1.2 V, depending on the layer, so only the mean of many is a prediction. A state's shares are as the DFT code divides it among the atoms, and another division would give other shares.", "zero_of_the_shifts": "The blank only adds HfO₂ to HfO₂, which should shift nothing, yet its vacuum step lies 0.26 ± 0.05 V from that of the stack with no layer, for an unknown cause. So the zero of these shifts is unsure by about that much, and those from the blank were mostly more negative than the measured ones.", "threshold_shift_of_all_cells_V": {"mean": -1.369, "standard_error": 0.078, "cells": 128, "mean_from_the_stack_with_no_layer": -1.104}, "r2SCAN": {"vacuum_step_hafnia_less_silica_eV": -0.115, "slab_gap_eV": 3.842, "highest_filled_state_shares": {"O": 0.92, "Si": 0.0, "Hf": 0.03, "Sr": 0.0, "Ba": 0.04}, "lowest_empty_state_shares": {"O": 0.59, "Si": 0.09, "Hf": 0.03, "Sr": 0.02, "Ba": 0.27}, "threshold_shift_V": -1.313, "largest_force_left_eV_per_angstrom": 0.481, "dopants": {"Ba": {"effective_coordination_number": 4.68, "oxygen_bond_angstrom": 2.591, "share_of_its_oxygens_on_Si": 0.61, "share_of_its_oxygens_on_Hf": 0.39}, "Sr": {"effective_coordination_number": 6.2, "oxygen_bond_angstrom": 2.574, "share_of_its_oxygens_on_Si": 0.69, "share_of_its_oxygens_on_Hf": 0.31}}, "Si_O_Si_bridges": 46, "oxygens_on_one_Si": 6, "O_O_bonds": 0}, "structure_from_the_learned_potentials": {"cell_angstrom": [10.5, 10.5, 29.0], "elements": "O Si Si Si O O O Si O O O Si Si O Si O Si Si Si O Si O O Si O O O Si Si O O O O O Si O O Si O O Si O O O O Si O O Si O O O O Si O Si O O O Si Si O O Si O O O O O O O O O O O O O O O Hf O O O Hf O O O Hf O O Hf O Hf O O O O Hf O O O Hf O O Hf O O Hf Hf Hf O O O Hf O Hf O O O O O Hf Hf Hf Hf O O O Hf Hf O O Hf O O O Hf Hf Hf O Hf O O O Sr O O O O O Ba Ba Sr Ba Ba O O O Ba Ba", "tags": "0011110000011011100100011010011000111010011111001101010011111000110111101221211111121212122121112112222112212112212122121212211112221222112122211111111111111111", "positions_angstrom": [[3.377, 3.662, 5.771], [4.443, 4.417, 6.755], [7.386, 6.732, 8.871], [4.121, 1.224, 12.336], [5.649, 0.518, 12.765], [1.492, 6.086, 12.367], [4.053, 10.207, 8.22], [3.452, 9.07, 7.217], [10.32, 10.194, 5.585], [0.429, 7.787, 6.868], [9.6, 4.135, 7.083], [2.114, 9.553, 12.244], [4.944, 0.101, 9.555], [0.727, 4.237, 5.128], [4.914, 4.067, 12.388], [2.295, 3.182, 10.181], [1.977, 6.802, 10.971], [1.226, 7.245, 8.217], [0.24, 4.218, 8.201], [3.914, 5.221, 12.902], [5.361, 7.169, 6.7], [0.87, 9.965, 8.04], [9.397, 2.346, 5.094], [6.2, 9.723, 11.998], [0.552, 1.632, 9.696], [4.699, 8.564, 6.313], [6.44, 0.621, 9.104], [9.644, 3.925, 5.496], [10.428, 0.563, 8.715], [2.772, 8.162, 11.458], [9.1, 10.355, 9.313], [4.219, 6.012, 6.633], [7.773, 5.666, 7.727], [6.551, 6.678, 5.708], [1.558, 1.868, 11.074], [4.768, 4.025, 10.776], [10.05, 4.043, 9.635], [0.819, 9.331, 6.54], [4.829, 2.659, 13.139], [2.749, 7.837, 8.055], [1.814, 3.294, 5.974], [8.43, 7.797, 9.289], [2.654, 2.033, 12.323], [3.419, 10.256, 12.938], [8.646, 4.027, 11.773], [2.601, 5.807, 13.726], [6.019, 4.172, 6.363], [0.948, 5.666, 8.313], [7.821, 0.613, 9.957], [5.323, 9.355, 10.588], [9.992, 1.498, 7.462], [8.458, 6.346, 12.748], [1.41, 1.772, 5.564], [3.47, 4.164, 9.781], [2.364, 9.515, 6.089], [7.235, 5.285, 6.218], [0.94, 9.098, 13.211], [1.942, 4.674, 14.644], [0.924, 7.464, 9.884], [9.53, 3.054, 10.792], [7.685, 5.326, 11.8], [4.112, 3.984, 8.28], [5.928, 7.349, 8.228], [10.37, 1.303, 5.88], [7.08, 5.863, 10.347], [0.184, 2.562, 11.843], [1.483, 3.366, 7.572], [7.621, 10.294, 11.363], [4.29, 1.136, 10.621], [8.331, 2.099, 10.258], [3.004, 5.777, 10.166], [8.346, 4.826, 5.101], [1.565, 9.283, 19.914], [3.301, 5.383, 22.088], [10.3, 0.132, 22.085], [8.548, 1.565, 20.242], [6.8, 7.91, 21.898], [5.169, 3.999, 19.602], [1.517, 4.08, 20.144], [3.349, 8.218, 19.764], [5.035, 6.74, 20.187], [1.531, 1.565, 20.216], [4.921, 0.8, 16.419], [10.301, 3.909, 23.474], [6.708, 9.503, 18.147], [8.549, 2.615, 23.845], [5.233, 4.734, 16.508], [1.55, 1.246, 22.368], [3.39, 9.571, 18.169], [5.05, 7.868, 23.854], [3.301, 3.908, 23.471], [1.601, 0.22, 16.396], [5.052, 1.245, 22.368], [10.463, 4.352, 18.166], [1.534, 6.782, 20.281], [6.844, 1.638, 18.204], [3.299, 2.656, 21.885], [8.533, 0.226, 18.359], [5.032, 1.51, 20.203], [1.554, 5.055, 23.905], [3.3, 0.13, 22.082], [8.55, 6.501, 22.385], [1.55, 2.615, 23.839], [3.104, 7.127, 14.413], [1.535, 5.536, 18.72], [8.551, 10.312, 23.902], [10.301, 5.385, 22.092], [6.771, 8.091, 19.696], [10.3, 9.165, 23.481], [1.532, 0.276, 18.4], [10.43, 6.887, 18.16], [5.051, 2.614, 23.84], [10.293, 2.66, 21.887], [8.767, 5.635, 18.167], [5.051, 5.054, 23.904], [10.268, 8.214, 19.764], [10.292, 7.912, 21.899], [8.548, 7.869, 23.86], [3.246, 6.817, 18.22], [6.799, 2.658, 21.885], [8.305, 4.031, 19.368], [8.55, 1.248, 22.37], [6.806, 2.778, 19.825], [5.053, 6.497, 22.382], [6.802, 3.907, 23.473], [10.273, 9.54, 18.167], [8.499, 9.274, 19.919], [10.281, 1.557, 18.295], [5.064, 0.281, 18.434], [3.301, 9.163, 23.477], [6.803, 5.383, 22.09], [1.552, 10.31, 23.899], [10.268, 2.906, 19.716], [5.05, 10.31, 23.9], [1.548, 7.869, 23.852], [8.552, 5.056, 23.906], [4.876, 5.516, 18.309], [3.234, 2.915, 19.789], [6.801, 9.163, 23.48], [3.069, 4.291, 18.165], [1.551, 6.498, 22.382], [6.802, 0.13, 22.085], [3.298, 7.908, 21.897], [8.604, 6.744, 20.115], [5.009, 7.028, 11.188], [8.559, 5.436, 16.182], [6.753, 6.581, 18.143], [5.075, 9.275, 20.018], [6.347, 8.357, 12.77], [1.575, 0.113, 11.132], [10.02, 4.581, 14.168], [6.491, 6.478, 15.188], [3.307, 2.919, 16.156], [10.299, 9.198, 15.647], [3.512, 9.342, 15.531], [3.214, 1.643, 18.285], [8.502, 0.228, 16.354], [6.353, 4.829, 12.663], [9.436, 8.398, 11.479], [6.859, 1.845, 15.534]]}, "structure_after_r2SCAN": {"cell_angstrom": [10.5, 10.5, 29.0], "elements": "O Si Si Si O O O Si O O O Si Si O Si O Si Si Si O Si O O Si O O O Si Si O O O O O Si O O Si O O Si O O O O Si O O Si O O O O Si O Si O O O Si Si O O Si O O O O O O O O O O O O O O O Hf O O O Hf O O O Hf O O Hf O Hf O O O O Hf O O O Hf O O Hf O O Hf Hf Hf O O O Hf O Hf O O O O O Hf Hf Hf Hf O O O Hf Hf O O Hf O O O Hf Hf Hf O Hf O O O Sr O O O O O Ba Ba Sr Ba Ba O O O Ba Ba", "tags": "0011110000011011100100011010011000111010011111001101010011111000110111101221211111121212122121112112222112212112212122121212211112221222112122211111111111111111", "positions_angstrom": [[3.377, 3.662, 5.771], [4.443, 4.417, 6.755], [7.358, 6.729, 8.872], [4.115, 1.214, 12.239], [5.63, 0.504, 12.726], [1.484, 6.233, 12.241], [4.053, 10.207, 8.22], [3.452, 9.07, 7.217], [10.32, 10.194, 5.585], [0.429, 7.787, 6.868], [9.6, 4.135, 7.083], [2.117, 9.565, 12.024], [4.976, 0.105, 9.513], [0.727, 4.237, 5.128], [4.837, 4.052, 12.306], [2.277, 3.234, 10.17], [1.976, 6.874, 10.837], [1.226, 7.245, 8.217], [0.24, 4.218, 8.201], [3.608, 4.879, 12.854], [5.361, 7.169, 6.7], [0.87, 9.965, 8.04], [9.397, 2.346, 5.094], [6.268, 9.786, 11.929], [0.509, 1.712, 9.642], [4.699, 8.564, 6.313], [6.457, 0.613, 9.017], [9.644, 3.925, 5.496], [10.428, 0.563, 8.715], [2.789, 8.256, 11.179], [9.106, 10.337, 9.279], [4.219, 6.012, 6.633], [7.773, 5.666, 7.727], [6.551, 6.678, 5.708], [1.524, 1.918, 11.028], [4.77, 4.066, 10.702], [10.028, 4.117, 9.641], [0.819, 9.331, 6.54], [4.85, 2.624, 12.992], [2.749, 7.837, 8.055], [1.814, 3.294, 5.974], [8.422, 7.79, 9.247], [2.632, 2.019, 12.279], [3.42, 10.232, 12.731], [8.499, 3.96, 11.742], [2.592, 5.977, 13.537], [6.019, 4.172, 6.363], [0.948, 5.666, 8.313], [7.836, 0.649, 9.865], [5.377, 9.374, 10.554], [9.992, 1.498, 7.462], [8.422, 6.299, 12.709], [1.41, 1.772, 5.564], [3.451, 4.212, 9.753], [2.364, 9.515, 6.089], [7.235, 5.285, 6.218], [0.987, 9.04, 13.005], [1.78, 5.27, 14.703], [0.85, 7.5, 9.822], [9.483, 3.084, 10.751], [7.607, 5.308, 11.78], [4.112, 3.984, 8.28], [5.928, 7.349, 8.228], [10.37, 1.303, 5.88], [7.021, 5.896, 10.342], [0.137, 2.582, 11.806], [1.483, 3.366, 7.572], [7.657, 10.41, 11.312], [4.323, 1.17, 10.544], [8.332, 2.144, 10.096], [3.012, 5.825, 10.095], [8.346, 4.826, 5.101], [1.279, 9.574, 19.384], [3.019, 5.676, 21.523], [10.018, 0.424, 21.52], [8.275, 1.835, 19.668], [6.517, 8.203, 21.332], [4.911, 4.289, 19.078], [1.237, 4.379, 19.561], [3.068, 8.493, 19.223], [4.735, 7.026, 19.62], [1.252, 1.862, 19.644], [4.649, 0.975, 15.893], [10.019, 4.202, 22.908], [6.451, 9.778, 17.594], [8.267, 2.908, 23.28], [5.038, 4.928, 16.051], [1.268, 1.538, 21.802], [3.099, 9.88, 17.694], [4.767, 8.16, 23.288], [3.019, 4.2, 22.905], [1.306, 0.396, 15.873], [4.77, 1.537, 21.802], [10.206, 4.632, 17.57], [1.272, 7.068, 19.697], [6.558, 1.919, 17.662], [3.017, 2.949, 21.319], [8.26, 0.513, 17.855], [4.756, 1.807, 19.643], [1.272, 5.348, 23.339], [3.018, 0.422, 21.517], [8.268, 6.794, 21.82], [1.267, 2.908, 23.273], [3.589, 7.214, 13.755], [1.276, 5.822, 18.131], [8.268, 10.604, 23.336], [10.019, 5.678, 21.527], [6.493, 8.387, 19.154], [10.017, 9.457, 22.915], [1.255, 0.557, 17.867], [10.15, 7.182, 17.599], [4.768, 2.906, 23.274], [10.011, 2.953, 21.321], [8.498, 5.913, 17.726], [4.769, 5.347, 23.338], [10.002, 8.499, 19.225], [10.009, 8.204, 21.334], [8.266, 8.161, 23.294], [2.982, 7.134, 17.61], [6.517, 2.951, 21.32], [8.067, 4.298, 18.875], [8.268, 1.541, 21.805], [6.529, 3.068, 19.278], [4.77, 6.789, 21.816], [6.52, 4.2, 22.908], [9.986, 9.837, 17.658], [8.217, 9.554, 19.391], [10.014, 1.866, 17.713], [4.801, 0.566, 17.9], [3.018, 9.456, 22.912], [6.52, 5.676, 21.524], [1.269, 10.603, 23.333], [10.008, 3.192, 19.154], [4.767, 10.603, 23.334], [1.266, 8.161, 23.286], [8.27, 5.349, 23.34], [4.6, 5.785, 17.789], [2.961, 3.203, 19.233], [6.518, 9.455, 22.914], [2.83, 4.584, 17.634], [1.268, 6.79, 21.816], [6.519, 0.423, 21.52], [3.016, 8.201, 21.331], [8.335, 7.029, 19.58], [4.946, 7.097, 11.375], [8.286, 5.652, 15.778], [6.492, 6.865, 17.625], [4.81, 9.56, 19.469], [6.542, 8.429, 12.68], [1.553, 0.173, 10.986], [9.911, 4.573, 14.302], [6.324, 6.806, 14.883], [3.213, 3.171, 15.627], [9.976, 9.399, 15.2], [3.238, 9.387, 15.234], [2.946, 1.936, 17.72], [8.283, 0.525, 15.841], [6.206, 4.922, 12.625], [9.35, 8.335, 11.446], [6.64, 2.132, 15.07]]}, "run_times": ["melt and quench of 2 cells with the learned potential PET-MAD, 64 runs (160 atoms): 3,698 to 8,943 s each on 4 vCPUs (AMD EPYC, Intel Xeon).", "r²SCAN relaxation, 128 runs (160 atoms): 133 to 767 s each on 16 vCPUs (AMD EPYC, Intel Xeon).", "HSE06 single point, 4 runs (160 atoms): 456 to 1,087 s each on 16 vCPUs (AMD EPYC, Intel Xeon)."]}